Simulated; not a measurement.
{"formula": "Sc3Pd2AuIn3", "space_group": "P-62m", "property": "optical response and colour of a metal", "method": {"name": "r²SCAN", "program": "dft", "known_error": "In our tests on 21 metals, its reflectance near 633 nm missed the measured one by 4 percentage points in the median, but by 19 to 28 in copper, TiN and AuAl₂, and in an earlier test by 38 in VN."}, "notes": ["The spectrum is that of independent particles, without local fields or spin–orbit coupling. The free electrons' damping isn't calculated, but taken as 0.1 eV. The transitions between bands are smeared by 0.1 eV, and their lifetimes, which would smooth peaks and dips, are left out.", "A reflectance is a flat surface's at normal incidence, and the colour is that of its mirror reflection in daylight. They and ε are means over polarisations. The film is free-standing and has that mean ε, and the sunlight is AM1.5G. The sphere is far smaller than the wavelength, and a value for a range is a mean over photon energy.", "The lowest plasmon is taken as the first energy at which ε₁ rises through zero with an ε₂ under 2, or under 5 if that zero is sharp. The strongest peak of energy loss can lie far higher. Over 8 eV ε₁ often grazes zero, so the plasmon can be many eV wide, and another zero could have counted. Its energy hasn't been tested against measurement."], "values": {"unscreened_plasma_energy_of_free_electrons_eV": 3.22, "least_unscreened_plasma_energy_over_polarisations_eV": 1.99, "polarisation_of_plasmon_and_onset": "along c", "lowest_plasmon_eV": 11.53, "interband_onset_eV": null, "reflectance_percent": {"450 nm": 45, "550 nm": 58, "633 nm": 63, "650 nm": 63}, "permittivity_at_633_nm": {"ε1": -6.9, "ε2": 25}, "interband_ε2": {"0.5 eV": 13, "0.75 eV": 10, "1 eV": 25, "1.25 eV": 42, "1.5 eV": 36, "2 eV": 24, "3 eV": 13, "5 eV": 7.9}, "plasmonic_quality_−ε1/ε2_at_633_nm": 0.27, "colour_CIELAB": {"L*": 80, "a*": 2, "b*": 11, "C*": 12}, "sunlight_absorbed_by_an_opaque_piece_percent": 43, "daylight_through_a_10_nm_film_percent": 25, "width_of_hyperbolic_range_eV": 0.14, "absorption_of_a_small_sphere_in_water_um2_per_um3": {"400 to 700 nm": 17, "700 to 1350 nm": 3.2}, "mean_interband_ε2_from_800_to_2500_nm": 26}, "structure": {"cell": {"a": 7.725, "c": 3.429}, "sites": [["Sc", "3f", 0.3916, 0, 0], ["Pd", "2d", "1/3", "2/3", 0.5], ["Au", "1a", 0, 0, 0], ["In", "3g", 0.7148, 0, 0.5]], "relaxed_in": "r²SCAN", "starting_structure": "a calculated one from the Open Quantum Materials Database"}, "ground_state": {"method": "r²SCAN", "program": "dft", "energy_above_hull_meV_per_atom": 33, "magnetic_order": "none"}, "notes_on_the_results": {"notes": ["The free electrons' plasma energy is 3.22 eV (2.0 across c and 4.8 along c). The plasmon is given for light polarised along c, where the crystal conducts best. That polarisation's ε₁ first rises through zero at 0.81 eV, but with an ε₂ of 14 that is too damped to count as a plasmon. The lowest zero that is sharp, or has little loss, is the plasmon at 11.53 eV.", "Up to 8 eV, the mean ε₂ of the transitions between bands has a local peak of 41 at 1.3 eV. For light polarised along c, the ε₂ of the transitions between bands is already over 1 at 0.3 eV, the lowest energy that is looked at, so no onset is given. A clear window, in which it stays under 1 just above the plasmon, is looked for only where the plasmon lies under 5 eV.", "The absorption of a small sphere of it in water has no strong, clear peak between 0.5 and 5 eV, but rises to 67 μm² per μm³ by 5 eV. The sphere's plasmon needs ε₁ near −3.5 and a small ε₂.", "From 0.58 eV to 0.72 eV the crystal is hyperbolic: ε₁ is negative for one polarisation and positive for another, and in both larger in size than ε₂. The loss matters least at 0.67 eV, where ε is 22 + 13i across c and −23 + 13i along c. Its lower end is set by the positive ε₁, and just beyond it ε is 16 + 16i across c. Its upper end is set by the negative ε₁, and just beyond it ε is −12 + 13i along c."]}, "run_times": {"this_property": ["r²SCAN single point with independent-particle optics (9 atoms, 468 k-points, 142 bands, k·p interpolation between the k-points): 1.9 min on 4 vCPUs (AMD EPYC)."]}}